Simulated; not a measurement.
{"formula": "Y2Mg7", "space_group": "Cmcm", "property": "relaxed structure and formation energy", "method": {"name": "r²SCAN", "program": "dft", "known_error": "On alloys and other crystals with few anions or none in our tests, it missed measured formation enthalpies by 0.05 eV per atom and volumes by 1.5% on average. Its competing phases and elements may have used any of our builds. Put on one zero, their energies agreed within 0.13 meV per atom in nine of ten, but about one magnetic run in fifty ended in another state."}, "notes": ["A learned potential took the relaxation's first steps, and DFT finished it. No distortion of lower symmetry was looked for, except any that an order of spins or orbitals brings, so the crystal may be unstable against one.", "The hull is built from a list of measured and predicted phases of these elements, in the same method. Most of those were relaxed by a learned potential and then loosely by DFT, which in a few left the potential's cell as it was.", "In our tests the cohesive energies of 22 transition metals missed by 0.4 eV per atom on average, and a compound carries its elements' errors in proportion.", "The states at the Fermi level are averaged over about 0.1 eV.", "A label such as Mg1 counts that element's sites, in the structure's order.", "The formation energy is relative to hcp Y (ferromagnetic in r²SCAN, unlike the real metal; the moments lower that metal by about 40 meV per Y atom) and hcp Mg."], "caution": "Some of these results are doubtful; see the notes after them.", "values": {"formation_energy_eV_per_atom": -0.092, "energy_above_hull_meV_per_atom": 0, "cohesive_energy_eV_per_atom": 2.34, "band_gap_eV": 0.0, "states_at_fermi_level_per_eV_per_atom": 0.59, "unenhanced_sommerfeld_coefficient_mJ_per_K2_per_mol_of_atoms": 1.38, "density_g_per_cm3": 2.58, "volume_Å3_per_atom": 24.87, "magnetic_order": "none", "dimensions_of_bonding": 3, "is_polar": false, "nearest_neighbours_Å": {"Mg–Mg": 2.92, "Y–Mg": 3.42}, "neighbours": {"Y": "14 Mg at 3.42 to 3.55 Å and 2 Y at 3.77 and 4.18 Å", "Mg1": "8 Mg (2 at 2.92, 2 at 2.93 and 4 at 3.08 Å) and 4 Y (2 at 3.49 and 2 at 3.54 Å) [icosahedron]", "Mg2": "8 Mg at 2.92 to 3.15 Å and 4 Y (2 at 3.47 and 2 at 3.49 Å) [icosahedron]", "Mg3": "8 Mg at 3.04 to 3.46 Å and 4 Y at 3.42 to 3.55 Å"}, "lowest_mixture_of_other_formulas": [{"formula": "YMg3", "space_group": "Fm-3m", "share_of_atoms": 0.803, "formation_energy_eV_per_atom": -0.097, "structure_is_from": "the Materials Project"}, {"formula": "Y5Mg41", "space_group": "I4/m", "share_of_atoms": 0.197, "formation_energy_eV_per_atom": -0.043, "structure_is_by_analogy": true}], "energy_above_that_mixture_meV_per_atom": -5}, "structure": {"cell": {"a": 10.084, "b": 5.932, "c": 14.968}, "sites": [["Y", "8f", 0, 0.1622, 0.1241], ["Mg", "4c", 0, 0.6664, 0.25], ["Mg", "8g", 0.2482, 0.4136, 0.25], ["Mg", "16h", 0.1614, 0.3297, 0.5756]], "relaxed_in": "r²SCAN", "before_relaxation": {"source": "a guess, made by putting other elements into another crystal's structure, and relaxing or resizing it with learned potentials", "space_group": "Cmcm", "cell": {"a": 10.185, "b": 5.886, "c": 15.066}, "sites": [["Y", "8f", 0, 0.1718, 0.1234], ["Mg", "4c", 0, 0.6722, 0.25], ["Mg", "8g", 0.2497, 0.4227, 0.25], ["Mg", "16h", 0.1623, 0.3247, 0.5752]]}}, "notes_on_the_results": {"notes": ["Learned potentials relaxed some other structures of this formula and put them higher, and DFT didn't calculate them, so one may still be lower. The nearest is in space group R-3m, and is estimated to lie about 45 meV per atom higher.", "The relaxed crystal is itself among the listed phases, one built by analogy with a form of Y₂Ag₇.", "No lower state came from starting with parallel or opposed spins."]}, "run_times": {"relaxation_and_ground_state": ["The learned potential PET-MAD, first guess at the structure, which DFT may not use (18 atoms): 21 s on 4 vCPUs (AMD EPYC).", "r²SCAN single point, 3 runs (18 atoms): from 13 s (108 k-points, light settings) to 24 s (24 k-points, spin-polarised) on 4 vCPUs (AMD EPYC), summing to 54 s.", "r²SCAN single point, 8 runs: from 9 s (18 atoms, 72 k-points, spin-polarised, light settings) to 26 s (36 atoms, 54 k-points, spin-polarised, light settings) on 16 vCPUs (AMD EPYC), summing to 2.1 min.", "r²SCAN relaxation (18 atoms, 96 k-points, 5 steps): 15 s on 16 vCPUs (AMD EPYC).", "r²SCAN single point with band energies (18 atoms, 96 k-points, bands at 142 k-points): 18 s on 16 vCPUs (AMD EPYC).", "Together these used 47 vCPU-minutes."]}}